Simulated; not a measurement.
{"formula": "Zr5Ge0.75Pt2.25", "space_group": "P6_3/mcm", "property": "random alloy", "of": {"alloy": "Zr5(Ge1-xPtx)3", "x": 0.75}, "method": {"name": "r²SCAN on a special quasirandom cell of 64 atoms, at 0 K and without the entropy of mixing", "program": "The DFT code, and icet 4.0 for the arrangement", "known_error": "We have no test on such alloys, and in our tests on eight alloys of two metals, the mixing energy missed the measured or fitted one by 17 meV per atom on average, and by 48 in Cu–Au."}, "notes": ["The distances are means over each shared site's 11 nearest atoms."], "caution": "Some of these results are doubtful; see the notes after them.", "values": {"mixing_energy_meV_per_atom": 29.4, "interaction_parameter_eV_per_shared_site": 0.419, "formation_energy_eV_per_atom": -0.867, "net_spin_moment_μB_per_atom": 0.0, "density_g_per_cm3": 9.89, "volume_Å3_per_atom": 19.93, "volume_above_vegards_law_percent": 0.2, "mean_nearest_neighbour_distances_Å": {"Zr–Ge": 2.89, "Zr–Pt": 2.9, "Ge–Ge": 3.36, "Ge–Pt": 3.42, "Pt–Pt": 3.16}}, "structure": {"cell": {"a": 8.197, "c": 5.48}, "sites": [["Zr", "4d", "1/3", "2/3", 0], ["Zr", "6g", 0.2455, 0, 0.25], [{"Ge": 0.25, "Pt": 0.75}, "6g", 0.608, 0, 0.25]], "relaxed_in": "r²SCAN", "starting_structure": "one between the relaxed Zr5Ge3 and Zr5Pt3, both begun in the structure of Zr5Ge3, which is a calculated one from the Materials Project"}, "ground_state": {"method": "r²SCAN", "program": "dft", "energy_above_hull_meV_per_atom": 48}, "notes_on_the_results": {"notes": ["Among measured and predicted phases the hull is of Zr2Pt (I4/mcm), Zr2Ge (I4/mcm) and ZrPt (Cmcm), and lies 19 meV per atom below the end members in this structure, from which the mixing energy is taken.", "The mixing energy takes the end members on their usual meshes, and would be 29.0 meV per atom with them on the cell's own k-points. In our tests on small cells of metals, the k-points left errors of up to 4 meV per atom in the mixing energy.", "Neither end member was found to have moments, and the cell was started with parallel spins on Pt. Another cell, which was started without spin, gave a mixing energy of 29.4 meV per atom, at x = 0.75. No other start was tried, so a lower state may exist.", "The cell ended with next to no moment.", "The structure is the supercell's average, in Zr5Ge3's symmetry, and the atoms lie up to 0.26 Å from its sites. A learned potential took the relaxation's first steps, and DFT finished it.", "The formation energy is relative to ω-Zr (lower in r²SCAN than its usual form), diamond Ge and fcc Pt."]}, "run_times": {"this_property": ["r²SCAN single point, 5 runs (16 atoms): from 8 s (36 k-points, spin-polarised) to 68 s (324 k-points) on 4 vCPUs, summing to 2.5 min.", "r²SCAN relaxation, 2 runs (16 atoms): 28 s (175 k-points, 5 steps) and 57 s (324 k-points, 3 steps) on 4 vCPUs (Intel Xeon).", "r²SCAN single point with band energies (16 atoms, 175 k-points, bands at 78 k-points): 25 s on 4 vCPUs (AMD EPYC 9R45).", "The learned potential PET-MAD, first guess at the structure, which DFT may not use (16 atoms): 12 s on 4 vCPUs (AMD EPYC).", "r²SCAN single point, 13 runs (16 atoms): from 15 s (200 k-points, light settings) to 62 s (300 k-points) on 4 vCPUs (AMD EPYC), summing to 7.2 min.", "r²SCAN single point, 9 runs: from 14 s (16 atoms, 175 k-points, spin-polarised, light settings) to 3.0 min (64 atoms, 75 k-points) on 16 vCPUs (AMD EPYC), summing to 9.4 min.", "r²SCAN relaxation, 5 runs: from 12 s (16 atoms, 175 k-points, 6 steps) to 17 min (64 atoms, 40 k-points, spin-polarised, 5 steps) on 16 vCPUs (AMD EPYC), summing to 36 min.", "r²SCAN single point with band energies (16 atoms, 200 k-points, bands at 78 k-points): 16 s on 16 vCPUs (AMD EPYC).", "The learned potential PET-OMat, relaxations of the shaken end members, with the choice of their supercell (64 atoms): 16 s on 4 vCPUs (Intel Xeon).", "icet and the learned potential PET-OMat, search for a special quasirandom structure, and its relaxation to start DFT from (64 atoms): 21 s on 4 vCPUs (Intel Xeon).", "Together these used 13 vCPU-hours.", "Its runs, timed or not, include those on its pure end members."]}}